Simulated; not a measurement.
{"material": "amorphous SiO₂/largely crystalline HfO₂ with an oxide layer of 75% Sc and 25% La", "family": "dipole layers between amorphous silica and largely crystalline hafnia", "design": {"dopant": "La", "codopant": "Sc", "share": 75}, "added_cations_1e14_per_cm2": {"La": 1.81, "Sc": 5.44}, "method": "Learned potentials made this structure. NEP89 quenched the two films, and PET-MAD relaxed them, and then, with every mass set to 25 u, melted the middle of the stack at 5000 K, held it at 3200 K for 4.5 ps, cooled it to 1400 K in 9 ps and then to 100 K, and relaxed it. r²SCAN at 500 eV (PAW, Γ point, dipole correction) then relaxed it for up to 12 steps, towards 0.12 eV/Å. Atoms tagged 0 stayed where the potentials put them, and those tagged 2 moved as one body. The undoped stacks' and crystalline oxides' values were calculated beforehand in the DFT code, with the same PAW files. A threshold shift is the vacuum step of a blank, which is the same stack with a layer of HfO₂, less this stack's.", "check_against_measurements": "This method missed its check: for six elements, differences between mean shifts were 0.32 V off, where 0.25 was allowed and predicting no change gives 0.44. That supports a large change's direction, and not its size. The other quantities are unchecked. Measured with Sc alone, in other stacks: −0.05 V for a whole film of its oxide, with fixed charge taken out (Adachi et al., ECS Transactions 11(4), 157, 2007).", "limits": "There is no silicon channel, gate metal or fixed charge, and the layer was put at the interface by hand. The potentials have no explicit long-range electrostatics. PET-MAD's energies favour large dipoles more than r²SCAN's do, so it probably exaggerates differences between layers. The slab's free faces can set its gap. The melt's height is fixed by an assumed volume for each oxide, which the added thickness mostly repeats.", "note": "This is one small glass. Its step scatters from glass to glass by 0.6 to 1.2 V, depending on the layer, so only the mean of many is a prediction. A state's shares are as the DFT code divides it among the atoms, and another division would give other shares.", "zero_of_the_shifts": "The blank only adds HfO₂ to HfO₂, which should shift nothing, yet its vacuum step lies 0.26 ± 0.05 V from that of the stack with no layer, for an unknown cause. So the zero of these shifts is unsure by about that much, and those from the blank were mostly more negative than the measured ones.", "threshold_shift_of_all_cells_V": {"mean": -0.344, "standard_error": 0.061, "cells": 128, "mean_from_the_stack_with_no_layer": -0.079}, "r2SCAN": {"vacuum_step_hafnia_less_silica_eV": -1.365, "slab_gap_eV": 4.124, "highest_filled_state_shares": {"Si": 0.02, "O": 0.94, "Hf": 0.01, "Sc": 0.02, "La": 0.0}, "lowest_empty_state_shares": {"Si": 0.0, "O": 0.4, "Hf": 0.6, "Sc": 0.0, "La": 0.0}, "threshold_shift_V": 0.099, "largest_force_left_eV_per_angstrom": 0.063, "dopants": {"La": {"effective_coordination_number": 6.15, "oxygen_bond_angstrom": 2.472, "share_of_its_oxygens_on_Si": 0.33, "share_of_its_oxygens_on_Hf": 0.67}, "Sc": {"effective_coordination_number": 4.6, "oxygen_bond_angstrom": 2.044, "share_of_its_oxygens_on_Si": 0.53, "share_of_its_oxygens_on_Hf": 0.37}}, "Si_O_Si_bridges": 42, "oxygens_on_one_Si": 12, "O_O_bonds": 0}, "structure_from_the_learned_potentials": {"cell_angstrom": [10.5, 10.5, 29.0], "elements": "Si O Si O O O O O O Si O O Si O O O Si O O O Si O O O Si O O O O O Si O Si Si Si Si Si Si O O O O O Si Si O O O Si O O Si O Si Si O O Si O Si O O O O Si O O O O O Si O O O O Hf O O O O Hf O O Hf O Hf Hf O O O O O Hf O Hf O Hf O Hf Hf Hf O Hf O Hf O Hf O Hf O O Hf O O Hf O Hf O O O O O O Hf Hf Hf Hf O O O O Hf O O O O O O O O O Hf O O O O O Sc Sc O La O O O O Sc La O Sc O O O Sc Sc", "tags": "11010110011110111000000011111010111100011100100100101001100110111001000112222112122212121111211211121212221122211211221112111221122222221111221211111111111111111111", "positions_angstrom": [[4.786, 4.283, 12.797], [3.924, 3.36, 11.708], [9.562, 9.841, 6.55], [8.115, 8.424, 13.525], [8.583, 8.67, 5.942], [9.124, 2.442, 12.716], [10.117, 0.983, 10.874], [3.155, 3.699, 8.105], [9.185, 4.072, 5.845], [4.226, 9.115, 11.98], [1.877, 10.414, 10.186], [0.034, 9.023, 11.475], [7.913, 7.483, 9.609], [2.905, 9.26, 7.838], [4.037, 9.086, 10.344], [6.09, 3.66, 9.976], [2.624, 9.133, 9.483], [1.441, 1.63, 7.541], [7.373, 2.01, 6.024], [2.531, 6.176, 7.555], [7.741, 3.559, 6.476], [5.068, 5.57, 7.835], [2.299, 7.861, 5.614], [6.284, 1.317, 8.296], [0.751, 10.468, 11.357], [1.688, 2.987, 9.908], [9.533, 7.305, 9.614], [5.791, 9.015, 12.529], [9.954, 7.908, 15.452], [8.574, 0.166, 7.567], [7.41, 9.151, 12.258], [7.752, 3.458, 8.132], [2.6, 0.38, 13.824], [6.937, 2.54, 9.188], [6.904, 4.866, 10.768], [8.707, 1.391, 11.549], [7.122, 0.737, 7.04], [2.515, 6.272, 5.937], [0.587, 4.054, 7.56], [2.77, 1.771, 14.607], [2.579, 9.624, 14.902], [3.242, 5.259, 10.009], [2.121, 0.061, 5.636], [1.067, 1.28, 5.972], [8.729, 8.897, 15.006], [4.037, 5.784, 5.46], [10.129, 0.573, 5.637], [1.652, 7.854, 9.832], [3.575, 5.255, 8.389], [0.416, 9.106, 7.062], [7.025, 6.171, 9.831], [7.108, 8.424, 6.641], [0.311, 6.491, 11.824], [5.492, 5.781, 6.274], [1.964, 9.177, 6.512], [7.638, 8.529, 10.808], [1.504, 6.6, 14.61], [1.657, 3.068, 8.277], [7.347, 8.009, 8.2], [2.627, 3.944, 10.888], [1.241, 0.425, 12.864], [6.373, 9.893, 6.481], [5.072, 0.028, 16.732], [3.41, 7.917, 12.635], [0.24, 7.612, 10.675], [0.985, 2.749, 5.263], [1.237, 5.369, 5.389], [7.83, 1.836, 10.302], [6.233, 7.219, 6.008], [6.572, 4.59, 5.948], [0.334, 4.105, 5.96], [9.106, 10.476, 14.975], [9.26, 7.067, 18.267], [2.314, 8.192, 21.917], [0.551, 3.259, 23.732], [4.063, 7.079, 22.204], [5.809, 5.672, 21.718], [0.472, 9.928, 19.834], [4.044, 2.571, 20.051], [7.567, 0.452, 23.669], [5.888, 8.872, 19.822], [4.059, 3.263, 23.73], [0.558, 0.45, 23.675], [4.057, 1.828, 22.205], [2.449, 2.493, 17.9], [0.563, 7.076, 22.21], [9.246, 3.24, 19.718], [7.555, 3.262, 23.728], [7.502, 2.252, 20.185], [7.813, 4.564, 19.18], [0.348, 3.714, 14.484], [7.486, 7.441, 20.102], [9.305, 4.412, 23.305], [9.296, 2.089, 18.178], [5.948, 3.439, 19.588], [2.301, 0.416, 21.72], [9.278, 8.786, 19.476], [0.349, 4.536, 19.694], [7.309, 4.21, 14.866], [2.305, 4.411, 23.305], [2.233, 9.02, 19.669], [5.807, 2.943, 21.91], [0.639, 6.135, 18.541], [4.056, 5.703, 23.671], [0.553, 1.825, 22.203], [4.069, 8.511, 23.732], [7.31, 6.257, 18.201], [0.603, 7.485, 20.136], [5.808, 4.413, 23.299], [7.563, 8.512, 23.73], [5.814, 8.196, 21.908], [3.995, 6.617, 18.175], [0.665, 2.078, 20.012], [9.306, 5.672, 21.724], [2.207, 3.474, 19.659], [0.531, 1.565, 16.212], [9.316, 9.664, 23.301], [9.316, 8.193, 21.917], [3.958, 7.567, 20.012], [4.255, 10.101, 19.549], [7.242, 5.52, 16.358], [0.568, 8.508, 23.737], [7.483, 9.888, 19.295], [4.039, 1.001, 18.102], [0.46, 0.855, 18.158], [7.558, 1.828, 22.199], [5.816, 9.661, 23.3], [0.503, 5.15, 16.838], [5.409, 5.195, 18.612], [5.81, 0.419, 21.718], [7.554, 5.704, 23.677], [7.563, 7.079, 22.204], [4.06, 0.452, 23.674], [2.304, 2.94, 21.92], [9.312, 0.418, 21.714], [2.299, 5.667, 21.722], [1.987, 7.709, 18.03], [5.741, 2.228, 18.076], [2.626, 5.213, 18.73], [7.392, 8.881, 15.972], [0.557, 5.7, 23.682], [2.314, 9.661, 23.306], [9.621, 9.896, 17.784], [9.305, 2.946, 21.912], [1.564, 4.417, 11.99], [8.753, 5.154, 13.914], [3.758, 5.224, 13.567], [1.727, 3.039, 15.74], [9.727, 1.851, 14.622], [8.413, 4.506, 11.173], [7.589, 0.641, 17.123], [5.727, 3.531, 13.899], [5.896, 5.203, 11.993], [3.805, 0.005, 12.768], [5.805, 7.754, 18.112], [9.952, 4.43, 12.352], [5.155, 8.751, 15.256], [2.275, 10.344, 18.046], [10.268, 5.799, 15.155], [7.891, 0.188, 12.269], [8.093, 2.568, 15.56], [3.759, 7.301, 16.281], [1.789, 8.099, 15.848], [2.281, 6.286, 12.83]]}, "structure_after_r2SCAN": {"cell_angstrom": [10.5, 10.5, 29.0], "elements": "Si O Si O O O O O O Si O O Si O O O Si O O O Si O O O Si O O O O O Si O Si Si Si Si Si Si O O O O O Si Si O O O Si O O Si O Si Si O O Si O Si O O O O Si O O O O O Si O O O O Hf O O O O Hf O O Hf O Hf Hf O O O O O Hf O Hf O Hf O Hf Hf Hf O Hf O Hf O Hf O Hf O O Hf O O Hf O Hf O O O O O O Hf Hf Hf Hf O O O O Hf O O O O O O O O O Hf O O O O O Sc Sc O La O O O O Sc La O Sc O O O Sc Sc", "tags": "11010110011110111000000011111010111100011100100100101001100110111001000112222112122212121111211211121212221122211211221112111221122222221111221211111111111111111111", "positions_angstrom": [[4.638, 4.121, 12.809], [3.858, 3.289, 11.628], [9.562, 9.841, 6.55], [8.025, 8.56, 13.396], [8.583, 8.67, 5.942], [9.128, 2.539, 12.505], [9.897, 0.932, 10.642], [3.155, 3.699, 8.105], [9.185, 4.072, 5.845], [4.117, 9.231, 11.923], [1.746, 10.449, 10.039], [-0.01, 9.067, 11.448], [7.795, 7.584, 9.674], [2.905, 9.26, 7.838], [3.932, 9.126, 10.304], [5.986, 3.828, 9.858], [2.535, 9.151, 9.441], [1.441, 1.63, 7.541], [7.373, 2.01, 6.024], [2.531, 6.176, 7.555], [7.741, 3.559, 6.476], [5.068, 5.57, 7.835], [2.299, 7.861, 5.614], [6.284, 1.317, 8.296], [0.608, 10.54, 11.192], [1.645, 2.993, 9.897], [9.403, 7.333, 9.659], [5.68, 9.141, 12.453], [9.796, 8.214, 15.286], [8.574, 0.166, 7.567], [7.288, 9.32, 12.179], [7.752, 3.458, 8.132], [2.434, 0.576, 13.614], [6.82, 2.625, 9.147], [6.88, 4.894, 10.773], [8.595, 1.454, 11.442], [7.122, 0.737, 7.04], [2.515, 6.272, 5.937], [0.587, 4.054, 7.56], [2.613, 1.988, 14.355], [2.346, 9.861, 14.704], [3.237, 5.275, 10.002], [2.121, 0.061, 5.636], [1.067, 1.28, 5.972], [8.511, 9.148, 14.881], [4.037, 5.784, 5.46], [10.129, 0.573, 5.637], [1.564, 7.868, 9.793], [3.575, 5.255, 8.389], [0.416, 9.106, 7.062], [6.815, 6.388, 10.145], [7.108, 8.424, 6.641], [0.248, 6.532, 11.776], [5.492, 5.781, 6.274], [1.964, 9.177, 6.512], [7.564, 8.807, 10.696], [1.286, 6.731, 14.413], [1.657, 3.068, 8.277], [7.347, 8.009, 8.2], [2.587, 3.963, 10.847], [1.115, 0.628, 12.625], [6.373, 9.893, 6.481], [4.735, 0.237, 16.486], [3.341, 8.05, 12.658], [0.154, 7.659, 10.647], [0.985, 2.749, 5.263], [1.237, 5.369, 5.389], [7.588, 1.953, 10.345], [6.233, 7.219, 6.008], [6.572, 4.59, 5.948], [0.334, 4.105, 5.96], [8.773, 10.749, 14.816], [8.82, 7.374, 17.948], [1.868, 8.5, 21.546], [0.105, 3.567, 23.361], [3.617, 7.386, 21.833], [5.363, 5.98, 21.347], [0.045, 10.208, 19.516], [3.621, 2.862, 19.714], [7.121, 0.76, 23.298], [5.457, 9.146, 19.442], [3.613, 3.571, 23.359], [0.112, 0.758, 23.304], [3.611, 2.136, 21.834], [2.136, 2.823, 17.537], [0.117, 7.384, 21.839], [8.82, 3.547, 19.327], [7.109, 3.57, 23.357], [7.084, 2.565, 19.815], [7.401, 4.849, 18.745], [0.155, 3.953, 14.236], [7.031, 7.723, 19.739], [8.86, 4.719, 22.934], [8.899, 2.388, 17.793], [5.524, 3.733, 19.225], [1.856, 0.723, 21.349], [8.833, 9.071, 19.145], [-0.07, 4.828, 19.388], [6.971, 4.489, 14.476], [1.859, 4.718, 22.934], [1.809, 9.314, 19.331], [5.361, 3.251, 21.539], [0.204, 6.424, 18.221], [3.61, 6.01, 23.3], [0.107, 2.133, 21.832], [3.624, 8.819, 23.361], [6.908, 6.556, 17.784], [0.152, 7.782, 19.79], [5.362, 4.72, 22.928], [7.117, 8.819, 23.359], [5.368, 8.503, 21.538], [3.571, 6.858, 17.867], [0.243, 2.364, 19.634], [8.86, 5.979, 21.354], [1.783, 3.752, 19.294], [0.297, 1.791, 15.928], [8.87, 9.972, 22.93], [8.871, 8.501, 21.546], [3.532, 7.849, 19.674], [3.827, 10.386, 19.233], [6.834, 5.848, 15.929], [0.122, 8.816, 23.366], [7.039, 10.185, 18.964], [3.645, 1.262, 17.762], [0.023, 1.11, 17.85], [7.112, 2.135, 21.828], [5.37, 9.968, 22.929], [-0.11, 5.41, 16.59], [5.002, 5.477, 18.26], [5.365, 0.727, 21.347], [7.108, 6.012, 23.306], [7.117, 7.386, 21.834], [3.614, 0.76, 23.303], [1.858, 3.247, 21.549], [8.866, 0.726, 21.343], [1.854, 5.975, 21.351], [1.58, 7.992, 17.702], [5.319, 2.514, 17.735], [2.175, 5.487, 18.367], [7.151, 9.049, 15.794], [0.111, 6.008, 23.311], [1.869, 9.969, 22.935], [9.176, 10.19, 17.484], [8.859, 3.254, 21.541], [1.544, 4.484, 11.927], [8.548, 5.313, 13.586], [3.722, 5.292, 13.379], [1.542, 3.227, 15.445], [9.437, 2.134, 14.476], [8.428, 4.553, 10.894], [7.154, 0.967, 16.776], [5.341, 3.36, 14.039], [6.075, 4.848, 12.228], [3.68, 0.153, 12.617], [5.37, 8.034, 17.72], [9.912, 4.507, 12.186], [4.888, 8.87, 15.105], [1.859, 10.653, 17.744], [9.962, 6.053, 14.829], [7.74, 0.356, 12.262], [7.816, 2.937, 15.278], [3.379, 7.458, 15.981], [1.464, 8.33, 15.562], [2.213, 6.371, 12.733]]}, "run_times": ["melt and quench of 2 cells with the learned potential PET-MAD, 64 runs (164 atoms): 1,986 to 5,424 s each on 4 vCPUs (AMD EPYC, Intel Xeon).", "r²SCAN relaxation, 128 runs (164 atoms): 110 to 802 s each on 16 vCPUs (AMD EPYC, Intel Xeon).", "HSE06 single point, 4 runs (164 atoms): 373 to 626 s each on 16 vCPUs (AMD EPYC, Intel Xeon)."]}